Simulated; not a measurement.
{"material": "amorphous SiO₂/largely crystalline HfO₂ with an oxide layer of 75% Sc and 25% Be", "family": "dipole layers between amorphous silica and largely crystalline hafnia", "design": {"dopant": "Be", "codopant": "Sc", "share": 75}, "added_cations_1e14_per_cm2": {"Be": 1.81, "Sc": 5.44}, "method": "Learned potentials made this structure. NEP89 quenched the two films, and PET-MAD relaxed them, and then, with every mass set to 25 u, melted the middle of the stack at 5000 K, held it at 3200 K for 4.5 ps, cooled it to 1400 K in 9 ps and then to 100 K, and relaxed it. r²SCAN at 500 eV (PAW, Γ point, dipole correction) then relaxed it for up to 12 steps, towards 0.12 eV/Å. Atoms tagged 0 stayed where the potentials put them, and those tagged 2 moved as one body. The undoped stacks' and crystalline oxides' values were calculated beforehand in the DFT code, with the same PAW files. A threshold shift is the vacuum step of a blank, which is the same stack with a layer of HfO₂, less this stack's.", "check_against_measurements": "This method missed its check: for six elements, differences between mean shifts were 0.32 V off, where 0.25 was allowed and predicting no change gives 0.44. That supports a large change's direction, and not its size. The other quantities are unchecked. No measured shift was compared for Be. Measured with Sc alone, in other stacks: −0.05 V for a whole film of its oxide, with fixed charge taken out (Adachi et al., ECS Transactions 11(4), 157, 2007).", "limits": "There is no silicon channel, gate metal or fixed charge, and the layer was put at the interface by hand. The potentials have no explicit long-range electrostatics. PET-MAD's energies favour large dipoles more than r²SCAN's do, so it probably exaggerates differences between layers. The slab's free faces can set its gap. The melt's height is fixed by an assumed volume for each oxide, which the added thickness mostly repeats.", "note": "This is one small glass. Its step scatters from glass to glass by 0.6 to 1.2 V, depending on the layer, so only the mean of many is a prediction. A state's shares are as the DFT code divides it among the atoms, and another division would give other shares.", "zero_of_the_shifts": "The blank only adds HfO₂ to HfO₂, which should shift nothing, yet its vacuum step lies 0.26 ± 0.05 V from that of the stack with no layer, for an unknown cause. So the zero of these shifts is unsure by about that much, and those from the blank were mostly more negative than the measured ones. This layer's mean shift is negative from the blank and positive from the stack with no layer, so the calculation doesn't show which way it moves a threshold.", "threshold_shift_of_all_cells_V": {"mean": -0.103, "standard_error": 0.061, "cells": 128, "mean_from_the_stack_with_no_layer": 0.162}, "r2SCAN": {"vacuum_step_hafnia_less_silica_eV": -1.889, "slab_gap_eV": 3.862, "highest_filled_state_shares": {"Si": 0.02, "O": 0.93, "Hf": 0.0, "Sc": 0.05, "Be": 0.0}, "lowest_empty_state_shares": {"Si": 0.0, "O": 0.36, "Hf": 0.54, "Sc": 0.1, "Be": 0.0}, "threshold_shift_V": 0.928, "largest_force_left_eV_per_angstrom": 0.098, "dopants": {"Be": {"effective_coordination_number": 2.92, "oxygen_bond_angstrom": 1.563, "share_of_its_oxygens_on_Si": 0.4, "share_of_its_oxygens_on_Hf": 0.6}, "Sc": {"effective_coordination_number": 4.6, "oxygen_bond_angstrom": 2.059, "share_of_its_oxygens_on_Si": 0.38, "share_of_its_oxygens_on_Hf": 0.69}}, "Si_O_Si_bridges": 40, "oxygens_on_one_Si": 16, "O_O_bonds": 0}, "structure_from_the_learned_potentials": {"cell_angstrom": [10.5, 10.5, 28.0], "elements": "Si O Si O O Si Si O Si O O O O Si O Si O O O O Si O Si O O Si Si Si O O O O Si O O Si O O O Si O O O Si O Si O O O O O O O Si Si O O O O O O O Si Si Si O Si O O Si O O Hf Hf Hf Hf Hf O O O Hf Hf O Hf Hf O O O O O O Hf O O O O O O Hf Hf O Hf O O O O O O Hf O O O Hf O Hf O Hf Hf O O O O O Hf O Hf O O O O O Hf Hf O Hf Hf O O O O O O O O O O Sc O O Sc Be O O O O Be Sc O Sc O Sc Sc O", "tags": "1111001010010000000001011110000101010010101000101011001100011111111100112221222221112211211212121111121211121212221211212212121212211221211121221111111111111111111", "positions_angstrom": [[7.858, 5.12, 8.7], [9.138, 2.832, 16.962], [3.111, 0.749, 13.801], [3.21, 1.47, 12.212], [0.617, 8.298, 5.551], [5.634, 7.336, 8.232], [7.165, 3.999, 11.581], [6.863, 6.361, 8.682], [10.201, 9.917, 15.805], [8.092, 10.269, 7.628], [0.619, 5.64, 5.687], [4.865, 7.883, 9.536], [3.835, 1.949, 5.061], [0.667, 4.243, 6.517], [4.625, 6.351, 7.406], [8.202, 0.136, 6.033], [4.425, 3.103, 7.302], [7.179, 9.641, 5.221], [0.771, 4.534, 8.116], [8.822, 2.155, 8.262], [4.677, 1.736, 8.141], [7.806, 4.288, 10.094], [8.435, 2.931, 6.895], [2.295, 8.7, 9.351], [2.711, 4.632, 11.581], [1.975, 6.04, 11.41], [3.221, 0.785, 10.673], [1.352, 7.004, 6.147], [7.817, 1.752, 5.91], [5.42, 7.312, 5.06], [9.778, 3.491, 6.195], [10.295, 9.478, 10.069], [3.579, 0.453, 5.704], [1.147, 6.274, 17.344], [2.006, 3.444, 6.084], [3.547, 8.392, 10.308], [9.753, 10.49, 5.553], [1.272, 7.04, 7.781], [3.062, 7.272, 11.385], [5.799, 8.831, 5.626], [3.909, 9.839, 10.972], [2.869, 7.014, 5.599], [7.349, 2.541, 12.235], [7.788, 0.97, 8.676], [6.238, 1.427, 8.465], [0.658, 9.84, 6.049], [9.415, 0.326, 12.318], [2.009, 0.063, 5.494], [9.285, 5.928, 8.571], [0.725, 9.852, 7.658], [8.017, 0.304, 10.121], [8.501, 8.481, 11.63], [3.978, 0.544, 7.282], [3.627, 3.347, 5.907], [0.752, 6.003, 14.218], [1.779, 0.622, 9.951], [5.976, 8.555, 7.219], [4.214, 4.76, 5.308], [7.401, 4.099, 7.418], [0.973, 6.218, 12.663], [9.613, 5.956, 14.387], [4.044, 1.777, 9.677], [8.48, 4.753, 14.095], [0.405, 5.982, 8.698], [9.043, 9.893, 11.049], [5.588, 4.331, 11.488], [1.111, 9.801, 9.23], [1.754, 7.161, 14.885], [4.566, 9.791, 5.143], [4.319, 6.324, 5.803], [0.971, 10.016, 16.908], [0.949, 6.145, 10.179], [6.833, 4.426, 21.409], [9.421, 2.673, 22.507], [4.17, 9.675, 22.5], [5.472, 6.226, 18.905], [9.423, 9.672, 22.505], [8.274, 0.926, 22.933], [5.424, 6.174, 20.924], [2.703, 6.175, 21.12], [1.587, 4.426, 21.411], [10.228, 6.293, 18.789], [6.684, 4.495, 19.238], [5.923, 9.822, 15.096], [9.42, 6.172, 22.506], [5.464, 4.428, 22.884], [1.329, 4.529, 19.327], [4.034, 1.022, 19.082], [0.214, 7.928, 22.873], [8.794, 6.242, 17.291], [7.202, 0.911, 15.516], [1.587, 7.926, 21.403], [3.49, 5.712, 16.419], [8.273, 4.426, 22.935], [3.855, 9.952, 17.113], [0.214, 4.421, 22.881], [9.376, 1.02, 18.822], [1.31, 7.824, 19.338], [3.101, 3.791, 15.663], [5.43, 6.284, 15.247], [1.394, 0.874, 19.207], [6.836, 7.921, 21.405], [4.426, 4.458, 14.321], [2.7, 2.678, 21.123], [6.55, 0.829, 19.166], [6.195, 6.093, 17.072], [9.2, 3.302, 14.137], [0.176, 2.668, 20.925], [0.023, 2.794, 18.739], [7.954, 6.172, 21.113], [6.613, 7.952, 19.206], [5.421, 2.684, 20.924], [6.837, 0.926, 21.405], [2.7, 9.676, 21.112], [10.462, 9.742, 18.787], [5.463, 0.927, 22.872], [7.717, 1.038, 17.45], [2.665, 0.948, 17.569], [8.274, 7.918, 22.933], [4.117, 4.67, 18.939], [7.949, 2.677, 21.118], [3.024, 7.929, 22.93], [6.446, 9.623, 17.186], [4.171, 2.677, 22.51], [9.304, 4.405, 18.916], [1.584, 0.925, 21.406], [4.052, 7.628, 18.759], [3.023, 0.924, 22.931], [1.29, 2.631, 17.102], [0.172, 9.677, 20.92], [5.464, 7.926, 22.876], [5.073, 9.652, 18.72], [5.102, 2.81, 18.808], [3.023, 4.429, 22.94], [4.172, 6.176, 22.509], [7.832, 4.436, 17.402], [5.423, 9.671, 20.917], [9.903, 8.723, 14.804], [9.28, 8.103, 18.931], [6.56, 2.774, 17.428], [0.179, 6.171, 20.926], [9.033, 9.76, 17.02], [0.214, 0.921, 22.879], [7.946, 9.673, 21.123], [10.028, 0.842, 15.065], [1.294, 4.582, 14.906], [8.196, 1.266, 13.521], [4.628, 0.634, 14.321], [2.407, 2.025, 14.633], [0.113, 2.667, 15.398], [2.141, 6.492, 16.225], [3.881, 2.608, 17.077], [6.912, 7.742, 15.111], [4.352, 7.964, 14.791], [7.324, 4.849, 15.244], [2.864, 8.397, 14.449], [7.827, 8.0, 17.425], [7.143, 9.869, 13.562], [8.382, 8.304, 13.56], [7.844, 5.105, 12.643], [4.102, 3.622, 12.373], [2.604, 6.115, 18.777], [2.423, 9.805, 13.956]]}, "structure_after_r2SCAN": {"cell_angstrom": [10.5, 10.5, 28.0], "elements": "Si O Si O O Si Si O Si O O O O Si O Si O O O O Si O Si O O Si Si Si O O O O Si O O Si O O O Si O O O Si O Si O O O O O O O Si Si O O O O O O O Si Si Si O Si O O Si O O Hf Hf Hf Hf Hf O O O Hf Hf O Hf Hf O O O O O O Hf O O O O O O Hf Hf O Hf O O O O O O Hf O O O Hf O Hf O Hf Hf O O O O O Hf O Hf O O O O O Hf Hf O Hf Hf O O O O O O O O O O Sc O O Sc Be O O O O Be Sc O Sc O Sc Sc O", "tags": "1111001010010000000001011110000101010010101000101011001100011111111100112221222221112211211212121111121211121212221211212212121212211221211121221111111111111111111", "positions_angstrom": [[7.88, 5.149, 8.648], [8.947, 3.507, 16.755], [2.936, 1.259, 13.693], [3.079, 1.758, 12.069], [0.617, 8.298, 5.551], [5.634, 7.336, 8.232], [7.029, 4.31, 11.46], [6.863, 6.361, 8.682], [10.059, 10.566, 15.686], [8.092, 10.269, 7.628], [0.619, 5.64, 5.687], [4.889, 7.983, 9.516], [3.835, 1.949, 5.061], [0.667, 4.243, 6.517], [4.625, 6.351, 7.406], [8.202, 0.136, 6.033], [4.425, 3.103, 7.302], [7.179, 9.641, 5.221], [0.771, 4.534, 8.116], [8.822, 2.155, 8.262], [4.677, 1.736, 8.141], [7.834, 4.341, 10.049], [8.435, 2.931, 6.895], [2.303, 8.774, 9.346], [2.608, 4.81, 11.797], [1.967, 6.22, 11.41], [3.17, 0.921, 10.63], [1.352, 7.004, 6.147], [7.817, 1.752, 5.91], [5.42, 7.312, 5.06], [9.778, 3.491, 6.195], [10.303, 9.567, 10.095], [3.579, 0.453, 5.704], [0.995, 6.964, 17.172], [2.006, 3.444, 6.084], [3.578, 8.513, 10.287], [9.753, 10.49, 5.553], [1.272, 7.04, 7.781], [3.124, 7.382, 11.363], [5.799, 8.831, 5.626], [3.864, 9.978, 10.976], [2.869, 7.014, 5.599], [7.121, 2.899, 12.231], [7.788, 0.97, 8.676], [6.238, 1.427, 8.465], [0.658, 9.84, 6.049], [9.351, 0.41, 12.345], [2.009, 0.063, 5.494], [9.298, 5.961, 8.522], [0.725, 9.852, 7.658], [8.007, 0.386, 10.141], [8.44, 8.609, 11.624], [3.978, 0.544, 7.282], [3.627, 3.347, 5.907], [0.569, 6.593, 14.057], [1.752, 0.72, 9.88], [5.976, 8.555, 7.219], [4.214, 4.76, 5.308], [7.401, 4.099, 7.418], [0.887, 6.663, 12.518], [9.417, 6.589, 14.13], [4.042, 1.857, 9.646], [8.319, 5.329, 13.873], [0.414, 5.986, 8.681], [9.039, 9.991, 11.045], [5.46, 4.635, 11.233], [1.108, 9.861, 9.221], [1.57, 7.756, 14.704], [4.566, 9.791, 5.143], [4.319, 6.324, 5.803], [0.796, 10.718, 16.793], [1.009, 6.154, 10.136], [6.578, 5.163, 21.223], [9.165, 3.41, 22.322], [3.915, 10.412, 22.314], [5.285, 6.925, 18.711], [9.167, 10.41, 22.319], [8.018, 1.664, 22.747], [5.169, 6.911, 20.738], [2.447, 6.912, 20.934], [1.331, 5.163, 21.226], [10.025, 6.984, 18.586], [6.465, 5.191, 19.061], [5.78, 10.386, 14.914], [9.164, 6.909, 22.321], [5.209, 5.166, 22.698], [1.096, 5.263, 19.148], [3.813, 1.742, 18.935], [-0.042, 8.665, 22.688], [8.593, 6.94, 17.103], [7.082, 1.506, 15.29], [1.331, 8.663, 21.218], [3.345, 6.336, 16.137], [8.017, 5.163, 22.75], [3.626, 10.631, 16.98], [-0.042, 5.158, 22.695], [9.138, 1.74, 18.649], [1.091, 8.55, 19.157], [2.946, 4.407, 15.433], [5.235, 6.86, 15.059], [1.154, 1.608, 19.055], [6.58, 8.658, 21.219], [4.39, 4.97, 14.184], [2.444, 3.415, 20.938], [6.322, 1.572, 18.976], [5.98, 6.656, 16.879], [9.093, 3.916, 13.936], [-0.08, 3.405, 20.74], [-0.193, 3.487, 18.548], [7.699, 6.909, 20.928], [6.405, 8.656, 19.01], [5.166, 3.421, 20.738], [6.582, 1.663, 21.22], [2.444, 10.414, 20.926], [10.233, 10.456, 18.625], [5.207, 1.664, 22.686], [7.506, 1.744, 17.25], [2.465, 1.65, 17.439], [8.018, 8.656, 22.747], [3.901, 5.396, 18.751], [7.694, 3.415, 20.933], [2.768, 8.667, 22.745], [6.25, 10.339, 17.016], [3.915, 3.414, 22.324], [9.089, 5.099, 18.707], [1.329, 1.663, 21.22], [3.861, 8.325, 18.548], [2.768, 1.661, 22.745], [1.092, 3.281, 16.934], [-0.083, 10.414, 20.734], [5.209, 8.663, 22.691], [4.865, 10.356, 18.535], [4.899, 3.525, 18.613], [2.767, 5.166, 22.755], [3.916, 6.913, 22.324], [7.632, 5.124, 17.194], [5.167, 10.409, 20.731], [9.773, 9.27, 14.829], [9.073, 8.803, 18.738], [6.354, 3.472, 17.209], [-0.076, 6.908, 20.741], [8.85, 10.489, 16.866], [-0.042, 1.658, 22.694], [7.691, 10.41, 20.937], [9.894, 1.445, 14.864], [1.084, 5.208, 14.824], [8.126, 1.638, 13.391], [4.466, 1.198, 14.182], [2.298, 2.622, 14.43], [-0.071, 3.3, 15.234], [1.972, 7.074, 16.03], [3.679, 3.298, 16.911], [6.756, 8.377, 15.055], [4.195, 8.561, 14.605], [7.201, 5.484, 15.047], [2.682, 8.954, 14.322], [7.651, 8.714, 17.22], [6.984, 10.372, 13.387], [8.301, 8.836, 13.535], [7.63, 5.522, 12.43], [4.155, 3.86, 12.336], [2.4, 6.856, 18.641], [2.203, 10.358, 13.91]]}, "run_times": ["melt and quench of 2 cells with the learned potential PET-MAD, 64 runs (163 atoms): 2,626 to 5,977 s each on 4 vCPUs (AMD EPYC, Intel Xeon).", "r²SCAN relaxation, 128 runs (163 atoms): 97 to 1,027 s each on 16 vCPUs (AMD EPYC, Intel Xeon).", "HSE06 single point, 4 runs (163 atoms): 608 to 987 s each on 16 vCPUs (AMD EPYC, Intel Xeon)."]}